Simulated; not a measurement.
{"formula": "CaCu5", "space_group": "P6/mmm", "property": "surface energy and work function", "of": {"face": "(0 0 0 1)", "terminations": ["CaCu2, with 3 Cu at 2.00 Å beneath it as cut", "3 Cu, with CaCu2 at 1.99 Å beneath it as cut"]}, "method": {"name": "r²SCAN on a slab", "program": "dft", "known_error": "In our r²SCAN tests, work functions were 0.2 eV too low on average and up to 0.7 (37 faces of 16 crystals), and five elements' mean surface energies within 21% of measurement; compounds' are untested."}, "notes": ["The surface stress is rough: in our test on one face of a metal, it went from 0.8 to 1.9 N/m with the mesh and the thickness.", "The cut breaks 27.1 Ca–Cu (3.22 Å) and 27.1 Cu–Cu (2.47 Å) bonds per nm², for the two new faces together.", "The slab's two sides differ, so its energy and stress are their means, and any pair of numbers is in the order of the terminations.", "The slab is bare and stoichiometric. A learned potential (PET-OMat) chose its cut and starting positions, from which r²SCAN relaxed it, with its middle held. A reconstruction may have been missed, and no other thickness was tried."], "structure": {"cell": {"a": 5.06, "c": 3.989}, "sites": [["Ca", "1a", 0, 0, 0], ["Cu", "2c", "1/3", "2/3", 0], ["Cu", "3g", 0.5, 0, 0.5]], "relaxed_in": "r²SCAN", "starting_structure": "a calculated one from the Materials Project", "slab": {"atoms": 24, "thickness_A": 16.0, "surface_cell": {"a": 5.06, "b": 5.06, "gamma": 120.0}}}, "values": {"mean_surface_energy_J_per_m2": 1.43, "work_function_eV": [3.58, 4.37], "mean_tensile_surface_stress_averaged_over_directions_N_per_m": 0.8, "outer_atoms_move_out_from_slab_middle_A": [{"Ca": 0.06, "Cu": -0.04}, {"Cu": -0.07}]}, "ground_state": {"method": "r²SCAN", "program": "dft", "energy_above_hull_meV_per_atom": 0, "magnetic_order": "none"}, "run_times": {"this_property": ["The learned potential PET-OMat, first guess at the structure, which DFT may not use (6 atoms): 9 s on 4 vCPUs (Intel Xeon).", "The learned potential PET-OMat, screening and relaxations of candidate slabs, 3 runs (at most 112 atoms): from 47 s (1 face) to 3.7 min (12 faces) on 16 vCPUs (AMD EPYC), summing to 5.5 min.", "r²SCAN relaxation in a fixed cell, 5 runs (cell with vacuum, 4 steps): from 20 s (24 atoms, 64 k-points) to 4.2 min (60 atoms, 24 k-points) on 16 vCPUs (AMD EPYC), summing to 8.8 min.", "r²SCAN single point, 6 runs: from 17 s (24 atoms, 121 k-points, cell with vacuum) to 4.8 min (60 atoms, 54 k-points, cell with vacuum) on 16 vCPUs (AMD EPYC), summing to 11 min.", "r²SCAN single point, 3 runs (6 atoms): from 14 s (2,057 k-points) to 46 s (2,310 k-points) on 4 vCPUs (AMD EPYC), summing to 91 s.", "Together these used 6.8 vCPU-hours.", "These runs were for 5 cuts of its faces together."]}}